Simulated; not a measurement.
{"formula": "La2PtCu3", "space_group": "Pmm2", "property": "optical response and colour of a metal", "method": {"name": "r²SCAN", "program": "dft", "known_error": "In our tests on 21 metals, its reflectance near 633 nm missed the measured one by 4 percentage points in the median, but by 19 to 28 in copper, TiN and AuAl₂, and in an earlier test by 38 in VN."}, "notes": ["The spectrum is that of independent particles, without local fields or spin–orbit coupling. The free electrons' damping isn't calculated, but taken as 0.1 eV. The transitions between bands are smeared by 0.1 eV, and their lifetimes, which would smooth peaks and dips, are left out.", "A reflectance is a flat surface's at normal incidence, and the colour is that of its mirror reflection in daylight. They and ε are means over polarisations. The film is free-standing and has that mean ε, and the sunlight is AM1.5G. The sphere is far smaller than the wavelength, and a value for a range is a mean over photon energy. The dip is the lowest clear local minimum from 390 to 750 nm, and its place is only rough.", "r²SCAN puts the filled d bands of Cu too high, so any transitions from them begin too low, in a true metal by some tenths of an eV. r²SCAN misplaces the f levels of La, so the transitions from or to them are unreliable.", "The lowest plasmon is taken as the first energy at which ε₁ rises through zero with an ε₂ under 2, or under 5 if that zero is sharp. The strongest peak of energy loss can lie far higher. Over 8 eV ε₁ often grazes zero, so the plasmon can be many eV wide, and another zero could have counted. Its energy hasn't been tested against measurement."], "values": {"unscreened_plasma_energy_of_free_electrons_eV": 4.39, "least_unscreened_plasma_energy_over_polarisations_eV": 3.81, "polarisation_of_plasmon_and_onset": "along b", "lowest_plasmon_eV": 11.64, "interband_onset_eV": null, "reflectance_percent": {"450 nm": 49, "550 nm": 43, "633 nm": 50, "650 nm": 54}, "permittivity_at_633_nm": {"ε1": -3.4, "ε2": 8.9}, "dip_in_reflectance": {"wavelength_nm": 580, "reflectance_percent": 40}, "interband_ε2": {"0.5 eV": 57, "0.75 eV": 47, "1 eV": 37, "1.25 eV": 32, "1.5 eV": 19, "2 eV": 8.6, "3 eV": 12, "5 eV": 5.9}, "plasmonic_quality_−ε1/ε2_at_633_nm": 0.38, "colour_CIELAB": {"L*": 72, "a*": 3, "b*": -6, "C*": 6}, "sunlight_absorbed_by_an_opaque_piece_percent": 40, "daylight_through_a_10_nm_film_percent": 37, "width_of_hyperbolic_range_eV": 0.0, "absorption_of_a_small_sphere_in_water_um2_per_um3": {"400 to 700 nm": 20, "700 to 1350 nm": 5.6}, "mean_interband_ε2_from_800_to_2500_nm": 38}, "structure": {"cell": {"a": 3.913, "b": 4.287, "c": 7.569}, "sites": [["La", "1a", 0, 0, 0], ["La", "1b", 0, 0.5, 0.4867], ["Pt", "1c", 0.5, 0, 0.3323], ["Cu", "1c", 0.5, 0, 0.6712], ["Cu", "1d", 0.5, 0.5, 0.1469], ["Cu", "1d", 0.5, 0.5, 0.8259]], "relaxed_in": "r²SCAN", "starting_structure": "a calculated one from the Alexandria database"}, "ground_state": {"method": "r²SCAN", "program": "dft", "energy_above_hull_meV_per_atom": 29, "magnetic_order": "none"}, "notes_on_the_results": {"notes": ["The free electrons' plasma energy is 4.39 eV (3.8 along a, 4.7 along b and 4.6 along c). The plasmon is given for light polarised along b, where the crystal conducts best. That polarisation's ε₁ first rises through zero at 2.12 eV, but with an ε₂ of 11 that is too damped to count as a plasmon. The lowest zero that is sharp, or has little loss, is the plasmon at 11.64 eV.", "Up to 8 eV, the mean ε₂ of the transitions between bands has local peaks of 13 at 2.6 eV and 5.6 at 6.1 eV. For light polarised along b, the ε₂ of the transitions between bands is already over 1 at 0.3 eV, the lowest energy that is looked at, so no onset is given. A clear window, in which it stays under 1 just above the plasmon, is looked for only where the plasmon lies under 5 eV.", "At 633 nm, by axis, ε is −1.1 + 8.0i along a, −4.9 + 10i along b and −4.2 + 8.6i along c. Depending on the polarisation, it reflects 42% along a, 55% along b and 53% along c, a contrast of 13 points.", "Between 0.5 and 5 eV, a small sphere of it in water absorbs with its most prominent peak at 1.98 eV, where its cross-section for each volume is 23 μm² per μm³ and ε is −3.4 + 8.7i for the polarisation that absorbs most. By 5 eV that cross-section has risen further, to 88. The sphere's plasmon needs ε₁ near −3.5 and a small ε₂.", "From 2.26 eV to 3.37 eV, ε₁ is negative for one polarisation and positive for another, and that is the widest of several such stretches. But to count as hyperbolic it has to be larger in size than ε₂ in both, and no such range is 0.05 eV wide. Within that stretch it comes nearest at 2.82 eV, where ε is 4.3 + 15i along a, −3.8 + 13i along b and −3.3 + 12i along c."]}, "run_times": {"this_property": ["r²SCAN single point with independent-particle optics (6 atoms, 448 k-points, 224-point k-mesh for the optics, 118 bands, k·p interpolation between the k-points): 1.9 min on 4 vCPUs (AMD EPYC)."]}}